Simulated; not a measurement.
{"formula": "MgZr2Al3", "space_group": "R-3m", "property": "electric field gradients and quadrupole couplings", "method": {"name": "r²SCAN", "program": "dft", "known_error": "In our tests on 74 crystals, 83 quadrupole couplings of various elements lay typically 10% from the measured ones, and within 25% four times in five, though small ones can be far off."}, "notes": ["The gradients are for atoms at rest. Vzz is the tensor's principal value of largest size. A coupling is the size of eQVzz/h, for the isotope's tabulated quadrupole moment Q (Stone, IAEA, INDC(NDS)-0833, 2021)."], "caution": "Some of these results are doubtful; see the notes after them.", "values": {"sites": {"Mg": {"Vzz_1e21_V_per_m2": 0.45, "asymmetry": 0.0, "isotope": "25Mg", "quadrupole_coupling_size_MHz": 2.18, "highest_NQR_line_MHz": 0.654}, "Zr": {"Vzz_1e21_V_per_m2": -1.29, "asymmetry": 0.0, "isotope": "91Zr", "quadrupole_coupling_size_MHz": 5.47, "highest_NQR_line_MHz": 1.64}, "Al": {"Vzz_1e21_V_per_m2": 0.8, "asymmetry": 0.93, "Vzz_axis": "at right angles to c", "isotope": "27Al", "quadrupole_coupling_size_MHz": 2.83, "highest_NQR_line_MHz": 0.757}}}, "structure": {"cell": {"a": 5.394, "c": 13.226}, "sites": [["Mg", "3a", 0, 0, 0], ["Zr", "6c", 0, 0, 0.3759], ["Al", "9d", 0.5, 0, 0.5]], "relaxed_in": "r²SCAN", "starting_structure": "a guess, made by putting other elements into another crystal's structure, and relaxing or resizing it with learned potentials"}, "ground_state": {"method": "r²SCAN", "program": "dft", "energy_above_hull_meV_per_atom": 60, "magnetic_order": "none"}, "notes_on_the_results": {"notes": ["By Löwdin's projections, Al's p orbital along the axis of Vzz holds 0.75 electrons, and the two across it 0.95 each on average. These counts move charge from anions to cations, so they compare only between sites with like neighbours, and to about 0.03 electron. In our tests an imbalance of under 0.2 electron followed the gradient poorly.", "At Mg and Zr, a coarser mesh of k-points may change the gradient by up to a quarter, or by 0.04 × 10²¹ V/m² where it is small.", "Where the asymmetry is near 1, Vzz's sign and axis say little."]}, "run_times": {"this_property": ["r²SCAN single point with electric field gradients (6 atoms, 15×15×15 k-mesh): 7 s on 16 vCPUs (AMD EPYC).", "r²SCAN single point with electric field gradients (6 atoms, 12×12×12 k-mesh): 13 s on 4 vCPUs (AMD EPYC).", "r²SCAN single point (6 atoms, 9×9×9 k-mesh): 11 s on 4 vCPUs (AMD EPYC).", "Together these used 3.5 vCPU-minutes."]}}